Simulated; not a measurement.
{"material": "amorphous Mo₅₇W₄₃", "nominal_atomic_percent": {"Mo": 57.0, "W": 43.0}, "how_its_cells_were_made": "The learned potential PET-MAD-S 1.6 cooled 6 melts of about 100 atoms (starting temperature 2600 to 2900 K) at 21 to 190 K/ps, with its pressure corrected to DFT's, to 45% of their starting temperature, and then to 300 K in a few ps. VASP, in r²SCAN at one k-point, without spin, then relaxed each glass's atoms and volume at 0 K. So fast a quench leaves more disorder than a real glass has, and the composition may really crystallise or unmix.", "cell": "Number 5 of 6. One cell's values scatter about the glass's.", "atoms_in_the_cell": {"Mo": 57, "W": 43}, "structure": {"method": "A learned potential's quench, relaxed in r²SCAN by VASP.", "cubic_cell_side_angstrom": 11.76, "positions_angstrom": {"Mo": [[9.08, 6.33, 3.24], [3.3, 7.44, 4.24], [3.18, 0.46, 7.62], [6.42, 7.5, 3.17], [5.18, 7.69, 8.86], [2.15, 0.29, 10.1], [4.83, 2.47, 6.93], [3.42, 1.45, 0.37], [6.99, 5.9, 8.12], [5.83, 5.45, 10.6], [9.45, 6.84, 8.12], [4.25, 4.58, 4.88], [8.51, 4.26, 1.35], [4.39, 5.1, 7.97], [10.93, 0.83, 10.12], [6.8, 2.82, 9.02], [0.11, 10.12, 10.08], [4.99, 0.67, 9.54], [9.92, 2.72, 8.9], [8.35, 10.83, 6.63], [3.28, 9.68, 9.8], [6.45, 9.83, 2.12], [5.73, 9.32, 5.05], [3.16, 2.28, 4.06], [2.02, 5.86, 6.07], [9.03, 4.39, 7.29], [10.83, 3.43, 11.63], [9.43, 0.85, 4.4], [9.01, 3.64, 4.37], [0.97, 3.85, 4.69], [1.25, 7.89, 10.39], [11.5, 10.72, 5.09], [8.51, 2.1, 11.38], [1.28, 3.06, 10.41], [2.37, 3.3, 6.93], [6.25, 10.16, 9.34], [7.02, 11.71, 4.36], [7.23, 8.64, 7.2], [7.49, 7.69, 9.9], [8.3, 11.63, 1.96], [9.95, 7.94, 10.74], [2.53, 5.06, 2.91], [4.34, 10.77, 0.16], [5.29, 8.3, 0.06], [7.25, 2.24, 2.32], [0.58, 0.74, 0.6], [4.01, 9.49, 2.73], [4.81, 5.98, 1.71], [8.48, 9.56, 4.27], [10.77, 5.77, 5.48], [10.54, 8.3, 3.85], [9.02, 8.82, 1.69], [0.54, 6.6, 3.23], [0.14, 7.28, 8.08], [2.66, 9.96, 5.38], [10.06, 1.87, 1.8], [10.84, 2.5, 6.01]], "W": [[10.15, 8.86, 6.54], [3.77, 2.98, 9.5], [1.55, 2.93, 1.68], [5.17, 0.59, 2.34], [6.13, 0.22, 7.02], [2.29, 11.74, 2.85], [0.84, 8.16, 5.7], [5.84, 3.07, 11.56], [1.96, 5.32, 9.12], [7.45, 6.9, 0.79], [11.63, 8.44, 1.06], [11.05, 5.41, 9.93], [1.0, 5.57, 0.39], [10.97, 10.85, 2.53], [6.8, 4.86, 3.37], [1.36, 9.2, 3.17], [10.23, 6.18, 0.85], [3.33, 4.38, 0.07], [9.33, 9.79, 9.04], [1.23, 10.24, 7.72], [4.68, 3.33, 2.25], [3.54, 6.76, 10.59], [10.57, 0.11, 7.41], [4.29, 0.05, 4.91], [1.51, 0.79, 5.69], [9.98, 10.91, 0.05], [11.16, 4.34, 2.6], [6.55, 0.48, 11.66], [5.13, 6.9, 6.04], [8.1, 0.44, 9.22], [0.17, 1.52, 3.54], [0.06, 4.36, 7.57], [0.75, 1.66, 8.22], [4.47, 9.84, 7.29], [8.46, 4.95, 10.41], [8.03, 6.69, 5.54], [2.62, 7.53, 1.26], [6.62, 4.38, 6.13], [7.62, 9.77, 11.44], [1.83, 10.16, 0.58], [2.82, 7.73, 7.7], [8.09, 1.96, 6.71], [6.05, 2.28, 4.63]]}}, "density": {"method": "The volume that VASP's r²SCAN gave after the learned potential's quench.", "known_error": "Against 31 measured amorphous metals it was 3% high on average, and its root-mean-square error in a change was 9%.", "g_per_cm3": 13.7}, "resistivity": {"method": "Calculated by the Kubo–Greenwood formula, in r²SCAN without spin, by our plane-wave PAW DFT code, at 500 eV on a shifted 3×3×3 mesh. The formula's delta function is broadened to a half-width of 0.1 eV at 1/e of its height. The conductivity is averaged over the axes. The structure is VASP's relaxed one, with no thermal motion, so the temperature enters only by the Fermi function. Spin–orbit coupling, localisation beyond the cell, and a real sample's impurities, voids and surfaces are left out.", "known_error": "It narrowly missed our bar on 93 measured amorphous metals with under 40% of Mn, Fe and Co. It was about 10% low on average, and the root-mean-square error of the logarithm was 26% (32% among films), against 53% for one constant. By a split made afterwards, the 71 that are based on transition metals give 21% against 28%, with 83% of clearly different pairs in the right order, where our bar is 85%. All ten that measure over 300 µΩ cm came out at 0.4 to 0.7 of that. Only one of the 93 held nitrogen, and none was a boride or phosphide of an early transition metal.", "cautions": ["Some of these results are doubtful; see the notes after them."], "at_300_k_microohm_cm": 118.0, "at_other_broadenings_microohm_cm": {"0.05 eV": 124.0, "0.2 eV": 115.0, "0.4 eV": 112.0}, "notes_on_the_results": {"cautions": ["In this cell, Bragg reflections are stronger than in most of our glasses, and such partial order can lower the resistivity.", "Among the checked alloys that were calculated at 100 to 200 µΩ cm, one constant did as well as this method (22%), so a small difference from another such alloy may not be real."]}}, "density_of_states": {"method": "Our sums over the same levels, in r²SCAN without spin, by our plane-wave PAW DFT code, each broadened by exp(−x²/s²) with s = 0.15 eV, and counting both spins.", "known_error": "It wasn't checked against measurements. A measured Sommerfeld coefficient is larger than the bare one, by the electrons' coupling to vibrations and spins.", "at_the_fermi_level_per_ev_and_atom": 0.76}, "run_times": ["r²SCAN ground state and Kubo–Greenwood sums in our DFT code (100 atoms): 324 s on 16 vCPUs (AMD EPYC)."]}